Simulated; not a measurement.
{"formula": "Mg3HfZr3", "space_group": "P6_3/m", "property": "plasma frequency and Fermi velocity", "method": {"name": "r²SCAN", "program": "The DFT code and BoltzTraP2 26.3.1", "known_error": "In our tests on 28 metals, its plasma frequencies missed the measured ones by 13% in the median and were mostly too high, most of all in the magnets Fe and FeSn, at 1.7 and 2.6 times the measured."}, "notes": ["BoltzTraP2 interpolated the bands from 4347 irreducible k-points. The sums over the Fermi surface are at 300 K, without spin–orbit coupling. The plasma frequency is Drude's, unscreened. All electrons are taken to have one mean free path λ, which isn't calculated. Correlations that make electrons heavier are left out."], "values": {"plasma_frequency_eV": 1.97, "rms_fermi_velocity_1e5_m_per_s": 2.09, "resistivity_times_mean_free_path_1e-16_ohm_m2": 30.0, "lowest_plasma_frequency_eV": 1.68, "highest_plasma_frequency_eV": 2.45, "resistivity_times_mean_free_path_along_best_axis_1e-16_ohm_m2": 18.6, "resistivity_times_mean_free_path_along_worst_axis_1e-16_ohm_m2": 43.3}, "structure": {"cell": {"a": 8.53, "c": 4.991}, "sites": [["Mg", "6h", 0.0487, 0.2375, 0.25], ["Hf", "2c", "1/3", "2/3", 0.25], ["Zr", "6h", 0.4741, 0.3743, 0.25]], "relaxed_in": "r²SCAN", "starting_structure": "a calculated one from the Alexandria database"}, "ground_state": {"method": "r²SCAN", "program": "dft", "energy_above_hull_meV_per_atom": 54, "magnetic_order": "none"}, "notes_on_the_results": {"notes": ["The plasma frequency is 1.68 eV in the ab plane and 2.45 along c, with a root mean square of 1.97. On their own k-mesh, these sums have 0.76 states per eV and atom at the Fermi level.", "The resistivity times λ is 43.3 × 10⁻¹⁶ Ω m² in the ab plane and 18.6 along c, with a harmonic mean of 30.0."]}, "run_times": {"this_property": ["r²SCAN single point with band energies, 14 runs (14 atoms, 200 k-points): from 8 s (bands at 48 k-points) to 2.8 min (bands at 1,449 k-points) on 16 vCPUs, summing to 12 min.", "BoltzTraP2, band interpolation and Boltzmann transport, 5 runs (14 atoms): from 4 s (10 bands, 48 irreducible k-points) to 17 s (11 bands, 1,558 irreducible k-points) on 4 vCPUs (AMD EPYC), summing to 34 s.", "BoltzTraP2, band interpolation and Boltzmann transport (14 atoms, 11 bands, 4,347 irreducible k-points): 85 s on 32 vCPUs (Intel Xeon).", "Together these used 3.9 vCPU-hours."]}}